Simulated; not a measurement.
{"formula": "Al2SiO5", "space_group": "Pnma", "property": "point defect", "of": {"defect": "interstitial Si"}, "method": {"name": "DD-RSH-CAM supercell at one k-point, with the atoms held where r²SCAN left them after a search in PBEsol, and corrected for its size", "program": "VASP 6.6.1, with our DFT code for the band gap and the permittivities, and pydefect 0.10.1 for the correction"}, "notes": ["Charges from +4 to −4 were calculated, in a supercell of 64 atoms whose images lie 9.5 Å apart. There, at one mean-value k-point, away from Γ, VASP relaxed 30 defect structures with PBEsol, and then, with r²SCAN, the best at each charge that the defect held. A relaxation stops, often at its first step in the second functional, once it is predicted to gain under 4 meV more in the first or 8 meV in the second, and that gain is counted. One that runs out of steps may have up to 50 meV left. The size correction (after Kumagai and Oba) uses a static permittivity of 6.5 to 7.5 by axis.", "Each charge's spin was chosen at a k-point that splits degenerate levels, and in PBEsol unless another came close there, so a higher one may be the true one. Only its likeliest places were calculated, so a lower one may have been missed. Only the nearest neighbours are listed, so longer bonds may be left out.", "In our tests on nine oxides of Zn, Cd or main-group metals, DD-RSH-CAM's gap was always wider than the measured one, by 0.7 eV on average. So this gap may be too wide, and levels may lie nearer one edge or both than is given.", "The remaining notes are on the crystal's structure and ground state.", "The gap in r²SCAN is typically 20 to 30% too narrow, by our tests."], "caution": "Some of these results are doubtful; see the notes after them.", "structure": {"cell": {"a": 7.68, "b": 5.767, "c": 7.499}, "sites": [["Al", "4a", 0, 0, 0], ["Al", "4c", 0.1549, 0.25, 0.3575], ["Si", "4c", 0.3403, 0.25, 0.8464], ["O", "4c", 0.0017, 0.25, 0.5231], ["O", "4c", 0.0665, 0.25, 0.1431], ["O", "4c", 0.4091, 0.25, 0.6399], ["O", "8d", 0.2227, 0.0143, 0.8742]], "relaxed_in": "r²SCAN", "starting_structure": "a measured one from the Crystallography Open Database"}, "values": {"host_band_gap_eV": 9.55, "stable_charges": null, "transition_levels": [{"charges": "+4/+3", "above_valence_band_eV": 4.55, "below_conduction_band_eV": 5.0}, {"charges": "+3/+1", "above_valence_band_eV": null, "below_conduction_band_eV": null}, {"charges": "+1/0", "above_valence_band_eV": 6.27, "below_conduction_band_eV": 3.28}, {"charges": "0/-3", "above_valence_band_eV": 8.08, "below_conduction_band_eV": 1.47}, {"charges": "-3/-4", "above_valence_band_eV": 8.68, "below_conduction_band_eV": 0.87}]}, "ground_state": {"method": "r²SCAN", "program": "our DFT code", "energy_above_hull_meV_per_atom": 0, "magnetic_order": "none"}, "notes_on_the_results": {"notes": ["VASP then ran DD-RSH-CAM on nine of the defect's structures and on the perfect cell, with the atoms held. Those are the states that were stable in r²SCAN or might become so, and the hybrid hasn't tested any other charge. The valence-band top is the perfect cell's highest level, moved by r²SCAN's step from its k-point to the true top, and the gap of 9.5 eV is DD-RSH-CAM's by our DFT code. DD-RSH-CAM's share of exact exchange falls from 100% at short range to 36% at long range, which is the inverse of the crystal's electronic permittivity, and is half way between at 0.3 Å.", "The study in r²SCAN has these doubts. The closed shell at a charge of +2 came out unstable beside a stable open one, from whose structure it wasn't started. So a lower form or spin of it may have been missed, and its energy and levels aren't settled. That charge may be the lowest in mid-gap, so the energy there isn't settled. The hybrid ran only on its structures, so a level beside a charge of +2 isn't settled here either.", "As the Fermi level rises through the gap, the defect's charge seems to go from +4 to +3, then +1, then 0, then −3, then −4. (+4/+3) lies 4.55 eV above the valence-band top and 5.00 eV below the conduction-band bottom. (+3/+1) isn't settled, and came out 5.69 eV above the valence-band top and 3.86 eV below the conduction-band bottom. It takes more than one electron at once (negative U), and there the charge +2 lies 0.40 eV higher. (+1/0) lies 6.27 eV above the valence-band top and 3.28 eV below the conduction-band bottom. (0/−3) lies 8.08 eV above the valence-band top and 1.47 eV below the conduction-band bottom. It takes more than one electron at once (negative U), and there the charge −1 lies 0.20 eV higher and −2 lies 0.44 eV higher. (−3/−4) lies 8.68 eV above the valence-band top and 0.87 eV below the conduction-band bottom.", "Counting from the valence-band top, the study from r²SCAN's energies, in HSE06's gap of 7.1 eV, has (+4/+3) at 2.57 eV; (+3/+1) at 3.89 eV; (+1/0) at 4.60 eV; (0/−3) at 6.34 eV; (−3/−4) at 6.97 eV. That puts (+4/+3) 4.51 eV, (+3/+1) 3.18 eV, (+1/0) 2.47 eV, (0/−3) 0.73 eV and (−3/−4) 0.10 eV below HSE06's conduction-band bottom. Not all of that study's levels are settled.", "At a charge of +1, with one unpaired electron and 48% of the atoms' spin on one Si, it has 1 O at 1.56 Å, and one O atom has moved 1.3 Å off its site. At a charge of +3, with one unpaired electron and 49% of the atoms' spin on one Si, it has 3 O at 1.63 to 1.83 Å, and one Al atom has moved 1.5 Å away from it. At a charge of 0, it has 1 O at 1.58 Å, and one Al atom has moved 1.2 Å away from it. At a charge of +4, it has 4 O at 1.58 to 1.75 Å, and one Al atom has moved 1.5 Å away from it. At a charge of −3, with one unpaired electron and 51% of the atoms' spin on one Si, it has 1 Si at 2.16 Å and 2 Al at 2.42 to 2.63 Å, and one O atom has moved 1.5 Å away from it.", "At a charge of 0, DD-RSH-CAM leaves a force of 1.1 eV/Å, net of any in the perfect cell, on an atom, so that state might gain up to some tenths of an eV by relaxing.", "Another form of this crystal is 5 meV per atom lower, so this one may be unstable to a distortion that this supercell can't hold."], "on_the_method": {"known_error": "This sort of defect wasn't checked systematically, but donors' levels deeper than 0.1 eV were 0.4 eV from measured ones on average, and anion vacancies' 0.2 eV."}}, "run_times": {"this_property": ["Our DFT code, r²SCAN DFPT permittivity and Born charges with their ground state (32 atoms, 36 k-points, further k-points of its own for the field's response): 14 s on 16 vCPUs (AMD EPYC).", "Our DFT code, RPA@r²SCAN dielectric matrix at one q-point with its ground state (32 atoms, 2 k-points, 1,386 empty bands, 150 eV screening cutoff): 40 s on 16 vCPUs (AMD EPYC).", "Our DFT code, DD-RSH-CAM single point (32 atoms, 16 k-points): 56 s on 16 vCPUs (AMD EPYC).", "Our DFT code, DD-RSH-CAM's screened stand-in single point with band energies (32 atoms, 16 k-points, bands at 2 k-points): 1.7 min on 16 vCPUs (AMD EPYC).", "Our DFT code, r²SCAN single point (32 atoms, 36 k-points): 11 s on 4 vCPUs (AMD EPYC).", "Our DFT code, HSE06 single point with band energies (32 atoms, 16 k-points, bands at 2 k-points): 62 s on 16 vCPUs (AMD EPYC).", "Our DFT code, r²SCAN single point with band energies (32 atoms, 54 k-points, bands at 4 k-points): 15 s on 4 vCPUs (AMD EPYC).", "Our DFT code, r²SCAN DFPT Γ-point phonons, permittivity and Born charges with their ground state (32 atoms, 36 k-points, further k-points of its own for the field's response): 47 s on 16 vCPUs (AMD EPYC).", "pydefect, finite-size charge corrections, 41 runs: 1 to 5 s each on 4 vCPUs, summing to 92 s.", "Its runs, timed or not, include those on the perfect crystal, and the semilocal search for the defect's structures."]}}